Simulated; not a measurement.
{"formula": "Rb2CdNiF6", "space_group": "Fm-3m", "property": "magnetic ground state among collinear orders", "method": {"name": "r²SCAN+U (U = 2.4 eV on Ni)", "program": "dft", "known_error": "On oxides and halides with a U in our tests, it told rightly whether a magnet has a net moment or is an antiferromagnet in 158 of 184, missed measured ordered moments by 0.3 μB on average, and gave an order to 10 of 11 that really have none. Its competing phases and elements may have used any of our builds. Put on one zero, their energies agreed within 0.13 meV per atom in nine of ten, but about one magnetic run in fifty ended in another state."}, "notes": ["The moments are spins alone, and a site's is that within a sphere whose radius is about 0.4 of its atom's shortest bond.", "In our tests on five chlorides and bromides, the gap in r²SCAN with a U was up to 1.5 eV too narrow. We have tested no fluoride, whose gap may be several eV too narrow."], "caution": "Some of these results are doubtful; see the notes after them.", "structure": {"cell": {"a": 8.472}, "sites": [["Rb", "8c", 0.25, 0.25, 0.25], ["Cd", "4a", 0, 0, 0], ["Ni", "4b", 0.5, 0.5, 0.5], ["F", "24e", 0.2619, 0, 0]], "relaxed_in": "r²SCAN+U (U = 2.4 eV on Ni)", "starting_structure": "a calculated one from the Alexandria database"}, "values": {"magnetic_order": "antiferromagnetic", "kind_of_order_is_decided_in_this_method": true, "net_moment_μB_per_formula_unit": 0.0, "site_moments_μB": {"Ni": [1.75, -1.75]}, "list_of_orders": [{"order": "the ground state's order (spins opposed in 2/3 of the Ni–Ni pairs at 5.99 Å)", "energy_meV_per_magnetic_atom": -3.5}, {"order": "spins opposed in half of the Ni–Ni pairs at 5.99 Å", "energy_meV_per_magnetic_atom": -2.5}, {"order": "parallel spins", "energy_meV_per_magnetic_atom": 0}, {"order": "no moments", "energy_meV_per_magnetic_atom": 2877}]}, "ground_state": {"method": "r²SCAN+U", "program": "dft", "energy_above_hull_meV_per_atom": 0}, "notes_on_the_results": {"notes": ["By their coarse meshes of k-points, the list's energies can be several meV off.", "Spins are opposed in 2/3 of the Ni–Ni pairs at 5.99 Å and in none at 8.47 Å. The spins form alternating (100) layers, 4.2 Å apart.", "This is the lowest state found from four collinear starts. The list's distances and energies, per Ni, are from rougher runs with fewer k-points, on the structure relaxed from parallel spins. With the full k-points, and relaxed only where that promised a gain, this state lies 3.5 meV per Ni below parallel spins. Relaxing this order promised next to no gain, so its structure is the one to which the parallel start relaxed. In rougher runs, whose k-points may differ, another magnetic order lies only 1.0 meV per Ni above the one that is given, and has a gap in r²SCAN+U that is about 0.3 eV wider. In the list, the state at +2877 is a metal."]}}